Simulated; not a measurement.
{"material": "amorphous SiO₂/largely crystalline HfO₂ with an oxide layer of 50% Nb and 50% Sc", "family": "dipole layers between amorphous silica and largely crystalline hafnia", "design": {"dopant": "Sc", "codopant": "Nb", "share": 50}, "added_cations_1e14_per_cm2": {"Nb": 3.63, "Sc": 3.63}, "method": "Learned potentials made this structure. NEP89 quenched the two films, and PET-MAD relaxed them, and then, with every mass set to 25 u, melted the middle of the stack at 5000 K, held it at 3200 K for 4.5 ps, cooled it to 1400 K in 9 ps and then to 100 K, and relaxed it. r²SCAN at 500 eV (PAW, Γ point, dipole correction) then relaxed it for up to 12 steps, towards 0.12 eV/Å. Atoms tagged 0 stayed where the potentials put them, and those tagged 2 moved as one body. The undoped stacks' and crystalline oxides' values were calculated beforehand in the DFT code, with the same PAW files. A threshold shift is the vacuum step of a blank, which is the same stack with a layer of HfO₂, less this stack's.", "check_against_measurements": "This method missed its check: for six elements, differences between mean shifts were 0.32 V off, where 0.25 was allowed and predicting no change gives 0.44. That supports a large change's direction, and not its size. The other quantities are unchecked. No measured shift was compared for Nb. Measured with Sc alone, in other stacks: −0.05 V for a whole film of its oxide, with fixed charge taken out (Adachi et al., ECS Transactions 11(4), 157, 2007).", "limits": "There is no silicon channel, gate metal or fixed charge, and the layer was put at the interface by hand. The potentials have no explicit long-range electrostatics. PET-MAD's energies favour large dipoles more than r²SCAN's do, so it probably exaggerates differences between layers. The slab's free faces can set its gap. The melt's height is fixed by an assumed volume for each oxide, which the added thickness mostly repeats.", "note": "This is one small glass. Its step scatters from glass to glass by 0.6 to 1.2 V, depending on the layer, so only the mean of many is a prediction. A state's shares are as the DFT code divides it among the atoms, and another division would give other shares.", "zero_of_the_shifts": "The blank only adds HfO₂ to HfO₂, which should shift nothing, yet its vacuum step lies 0.26 ± 0.05 V from that of the stack with no layer, for an unknown cause. So the zero of these shifts is unsure by about that much, and those from the blank were mostly more negative than the measured ones. This layer's mean shift is negative from the blank and positive from the stack with no layer, so the calculation doesn't show which way it moves a threshold.", "threshold_shift_of_all_cells_V": {"mean": -0.1, "standard_error": 0.065, "cells": 128, "mean_from_the_stack_with_no_layer": 0.164}, "r2SCAN": {"vacuum_step_hafnia_less_silica_eV": -1.54, "slab_gap_eV": 3.425, "highest_filled_state_shares": {"Si": 0.0, "O": 0.94, "Hf": 0.04, "Nb": 0.01, "Sc": 0.01}, "lowest_empty_state_shares": {"Si": 0.0, "O": 0.3, "Hf": 0.06, "Nb": 0.62, "Sc": 0.01}, "threshold_shift_V": 0.292, "largest_force_left_eV_per_angstrom": 0.112, "dopants": {"Nb": {"effective_coordination_number": 4.11, "oxygen_bond_angstrom": 1.891, "share_of_its_oxygens_on_Si": 0.18, "share_of_its_oxygens_on_Hf": 0.53}, "Sc": {"effective_coordination_number": 4.29, "oxygen_bond_angstrom": 2.043, "share_of_its_oxygens_on_Si": 0.29, "share_of_its_oxygens_on_Hf": 0.53}}, "Si_O_Si_bridges": 45, "oxygens_on_one_Si": 6, "O_O_bonds": 0}, "structure_from_the_learned_potentials": {"cell_angstrom": [10.5, 10.5, 29.0], "elements": "Si O O O O O O Si O Si O O Si O Si Si O O O O O O O Si O Si Si Si O Si O O Si O Si O O O Si Si O O O O O O Si Si O O O O O O Si Si O O O O O Si Si O O O O Si O Si O Si Hf O O Hf O O Hf Hf Hf O O Hf O O Hf O O O O O O Hf Hf O O Hf O O O O O O O O Hf O O Hf O O Hf Hf O O Hf O O O O O O Hf O Hf O O O Hf O O O Hf Hf Hf Hf O O O O O Hf Hf O O O O O O O Nb O O O Sc O Nb O Nb O Sc Nb Sc O Sc O O", "tags": "111010101010111010011001010101100011111010010110000111001101001101000001211112221112221121212212111211121112221221221211222121111212212121212222111111111111111111111111", "positions_angstrom": [[7.337, 4.137, 11.941], [2.452, 0.097, 11.224], [0.492, 4.964, 14.027], [4.388, 4.452, 6.022], [2.533, 7.84, 11.318], [7.135, 4.186, 5.955], [2.553, 2.849, 11.561], [8.097, 5.47, 6.331], [6.071, 4.917, 12.599], [2.338, 1.19, 5.767], [6.43, 1.433, 9.744], [5.652, 2.505, 7.4], [5.581, 7.366, 9.614], [7.033, 6.649, 9.727], [10.124, 5.118, 12.622], [0.326, 8.301, 8.392], [8.237, 8.275, 11.656], [5.387, 7.601, 8.0], [7.51, 8.94, 6.933], [6.99, 0.021, 11.913], [2.216, 5.21, 10.33], [2.685, 3.723, 7.735], [7.8, 0.941, 7.524], [1.52, 3.793, 10.7], [9.202, 10.196, 5.378], [6.308, 1.348, 11.36], [0.176, 9.542, 5.709], [3.054, 6.304, 11.243], [9.549, 5.746, 5.63], [3.292, 1.48, 11.021], [10.285, 6.673, 12.079], [5.148, 8.707, 5.738], [6.307, 1.23, 8.171], [0.181, 9.492, 7.324], [1.769, 9.171, 10.837], [6.323, 5.847, 18.005], [9.736, 7.871, 9.542], [2.746, 5.825, 12.79], [7.336, 5.224, 9.058], [5.132, 10.328, 5.994], [8.592, 4.702, 12.814], [1.743, 5.409, 5.794], [5.978, 4.854, 8.236], [4.452, 6.464, 10.388], [0.517, 6.892, 7.601], [3.445, 1.743, 9.423], [5.609, 4.743, 14.167], [0.481, 6.482, 6.027], [0.49, 7.967, 5.242], [2.345, 2.781, 5.309], [3.814, 0.568, 5.449], [5.817, 8.734, 10.454], [1.591, 8.92, 9.24], [0.201, 4.068, 11.558], [2.765, 4.144, 6.164], [6.256, 7.944, 6.669], [7.648, 4.296, 10.343], [2.164, 3.795, 16.093], [8.501, 5.274, 7.906], [4.722, 1.372, 11.727], [6.557, 0.323, 5.332], [7.849, 10.387, 6.262], [6.757, 8.93, 11.789], [0.284, 9.148, 11.512], [1.267, 0.123, 5.137], [1.073, 2.846, 9.453], [5.297, 0.058, 7.62], [2.272, 2.344, 8.48], [1.971, 1.234, 7.35], [5.749, 4.013, 6.846], [7.004, 6.656, 6.051], [9.711, 7.981, 11.175], [9.954, 2.199, 23.428], [3.125, 9.517, 17.884], [8.79, 6.923, 17.522], [5.424, 5.63, 19.815], [0.684, 5.496, 17.807], [3.556, 3.948, 23.854], [2.114, 7.447, 22.333], [4.705, 5.696, 23.42], [5.552, 1.874, 19.729], [2.15, 7.564, 20.261], [7.259, 7.009, 20.045], [9.952, 5.698, 23.436], [5.954, 5.697, 21.836], [5.996, 0.446, 23.802], [0.291, 2.521, 19.848], [4.594, 3.737, 19.609], [8.805, 7.45, 23.863], [7.187, 0.743, 20.25], [8.808, 0.455, 23.862], [9.758, 0.802, 19.588], [8.806, 3.947, 23.858], [4.703, 9.194, 23.426], [6.712, 8.028, 18.203], [0.704, 9.192, 21.851], [0.869, 9.569, 15.938], [1.19, 5.846, 19.636], [9.546, 0.293, 17.061], [0.747, 3.95, 23.801], [3.291, 5.71, 18.442], [10.269, 7.279, 15.256], [1.968, 3.928, 20.11], [3.232, 9.195, 22.039], [5.989, 10.085, 18.009], [7.506, 8.673, 16.198], [10.229, 9.041, 19.946], [8.484, 2.2, 22.039], [0.748, 0.448, 23.801], [7.37, 7.449, 22.329], [2.651, 6.509, 15.589], [3.556, 7.446, 23.853], [9.955, 9.198, 23.438], [8.53, 5.561, 19.168], [8.483, 9.201, 22.052], [3.228, 5.697, 22.037], [1.228, 0.152, 17.668], [0.711, 2.198, 21.845], [9.906, 4.242, 19.883], [9.982, 7.008, 19.964], [0.702, 5.701, 21.849], [3.235, 2.196, 22.044], [5.997, 3.953, 23.801], [3.086, 3.546, 18.089], [3.557, 0.445, 23.857], [3.552, 9.157, 19.831], [0.434, 8.768, 18.167], [1.957, 2.099, 13.966], [7.121, 4.306, 20.13], [7.37, 0.45, 22.334], [2.137, 9.032, 13.676], [8.482, 5.7, 22.048], [5.996, 7.443, 23.797], [9.537, 8.66, 16.581], [7.367, 3.95, 22.329], [8.029, 0.574, 18.386], [4.703, 2.197, 23.433], [7.075, 2.557, 12.089], [5.957, 2.203, 21.85], [4.27, 1.852, 17.892], [0.746, 7.449, 23.811], [5.957, 9.193, 21.844], [2.118, 3.946, 22.328], [2.12, 0.446, 22.33], [6.71, 3.944, 15.025], [5.037, 10.189, 15.309], [10.347, 0.353, 13.848], [4.315, 0.424, 20.228], [1.406, 2.199, 18.228], [1.637, 10.337, 19.892], [6.859, 2.19, 18.043], [4.099, 6.19, 16.652], [2.595, 0.774, 16.189], [4.93, 7.708, 19.497], [4.186, 3.908, 14.12], [5.94, 8.348, 14.994], [5.337, 6.186, 14.931], [4.356, 0.148, 16.92], [4.585, 4.316, 16.8], [2.325, 3.835, 14.296], [8.379, 9.112, 18.87], [9.926, 5.552, 16.354], [1.453, 0.116, 14.417], [1.513, 7.204, 14.04], [4.995, 7.844, 16.836], [6.703, 3.918, 16.975], [8.598, 4.404, 17.38], [6.095, 8.32, 13.091]]}, "structure_after_r2SCAN": {"cell_angstrom": [10.5, 10.5, 29.0], "elements": "Si O O O O O O Si O Si O O Si O Si Si O O O O O O O Si O Si Si Si O Si O O Si O Si O O O Si Si O O O O O O Si Si O O O O O O Si Si O O O O O Si Si O O O O Si O Si O Si Hf O O Hf O O Hf Hf Hf O O Hf O O Hf O O O O O O Hf Hf O O Hf O O O O O O O O Hf O O Hf O O Hf Hf O O Hf O O O O O O Hf O Hf O O O Hf O O O Hf Hf Hf Hf O O O O O Hf Hf O O O O O O O Nb O O O Sc O Nb O Nb O Sc Nb Sc O Sc O O", "tags": "111010101010111010011001010101100011111010010110000111001101001101000001211112221112221121212212111211121112221221221211222121111212212121212222111111111111111111111111", "positions_angstrom": [[7.331, 4.169, 11.92], [2.426, 0.149, 11.199], [0.452, 5.054, 14.02], [4.388, 4.452, 6.022], [2.58, 7.896, 11.301], [7.135, 4.186, 5.955], [2.628, 2.916, 11.501], [8.097, 5.47, 6.331], [6.073, 5.004, 12.522], [2.338, 1.19, 5.767], [6.448, 1.465, 9.739], [5.652, 2.505, 7.4], [5.597, 7.386, 9.607], [7.042, 6.654, 9.72], [10.122, 5.147, 12.6], [0.326, 8.301, 8.392], [8.242, 8.303, 11.669], [5.387, 7.601, 8.0], [7.51, 8.94, 6.933], [7.012, 0.054, 11.901], [2.209, 5.267, 10.285], [2.685, 3.723, 7.735], [7.8, 0.941, 7.524], [1.549, 3.836, 10.674], [9.202, 10.196, 5.378], [6.315, 1.374, 11.354], [0.176, 9.542, 5.709], [3.054, 6.347, 11.212], [9.549, 5.746, 5.63], [3.308, 1.508, 10.991], [10.276, 6.686, 12.02], [5.148, 8.707, 5.738], [6.307, 1.23, 8.171], [0.181, 9.492, 7.324], [1.777, 9.201, 10.819], [6.227, 5.99, 17.874], [9.716, 7.898, 9.523], [2.703, 5.861, 12.749], [7.336, 5.227, 9.052], [5.132, 10.328, 5.994], [8.595, 4.722, 12.78], [1.743, 5.409, 5.794], [5.978, 4.854, 8.236], [4.47, 6.498, 10.391], [0.517, 6.892, 7.601], [3.463, 1.738, 9.393], [5.589, 4.838, 14.086], [0.481, 6.482, 6.027], [0.49, 7.967, 5.242], [2.345, 2.781, 5.309], [3.814, 0.568, 5.449], [5.867, 8.781, 10.388], [1.597, 8.909, 9.228], [0.262, 4.082, 11.587], [2.765, 4.144, 6.164], [6.256, 7.944, 6.669], [7.665, 4.299, 10.327], [2.153, 3.903, 16.0], [8.501, 5.274, 7.906], [4.728, 1.36, 11.706], [6.557, 0.323, 5.332], [7.849, 10.387, 6.262], [6.763, 8.969, 11.75], [0.294, 9.151, 11.489], [1.267, 0.123, 5.137], [1.081, 2.862, 9.453], [5.297, 0.058, 7.62], [2.272, 2.344, 8.48], [1.971, 1.234, 7.35], [5.749, 4.013, 6.846], [7.004, 6.656, 6.051], [9.702, 8.007, 11.152], [9.849, 2.319, 23.289], [3.04, 9.644, 17.765], [8.726, 7.042, 17.399], [5.334, 5.744, 19.683], [0.62, 5.618, 17.672], [3.451, 4.068, 23.716], [2.008, 7.566, 22.194], [4.599, 5.816, 23.282], [5.462, 1.964, 19.594], [2.059, 7.692, 20.124], [7.165, 7.138, 19.925], [9.847, 5.818, 23.298], [5.849, 5.817, 21.697], [5.891, 0.566, 23.663], [0.21, 2.647, 19.707], [4.527, 3.838, 19.494], [8.699, 7.569, 23.724], [7.099, 0.849, 20.125], [8.702, 0.575, 23.724], [9.674, 0.93, 19.469], [8.7, 4.067, 23.719], [4.597, 9.314, 23.288], [6.618, 8.159, 18.1], [0.598, 9.311, 21.712], [0.778, 9.711, 15.801], [1.11, 5.965, 19.496], [9.477, 0.415, 16.953], [0.642, 4.07, 23.662], [3.228, 5.815, 18.332], [10.203, 7.395, 15.146], [1.888, 4.04, 19.975], [3.126, 9.315, 21.9], [5.882, 10.203, 17.912], [7.424, 8.804, 16.101], [10.145, 9.165, 19.814], [8.378, 2.319, 21.9], [0.642, 0.568, 23.662], [7.264, 7.568, 22.19], [2.615, 6.604, 15.489], [3.45, 7.566, 23.715], [9.849, 9.318, 23.299], [8.463, 5.701, 19.062], [8.377, 9.32, 21.913], [3.123, 5.817, 21.899], [1.151, 0.272, 17.536], [0.605, 2.317, 21.707], [9.848, 4.378, 19.753], [9.904, 7.131, 19.83], [0.597, 5.821, 21.71], [3.129, 2.315, 21.906], [5.891, 4.073, 23.662], [3.026, 3.648, 17.974], [3.451, 0.564, 23.718], [3.461, 9.279, 19.698], [0.354, 8.892, 18.036], [1.935, 2.206, 13.866], [7.044, 4.44, 19.995], [7.265, 0.569, 22.196], [2.137, 9.101, 13.62], [8.376, 5.819, 21.909], [5.89, 7.563, 23.658], [9.464, 8.771, 16.462], [7.262, 4.069, 22.19], [7.958, 0.683, 18.266], [4.597, 2.316, 23.295], [7.04, 2.598, 12.098], [5.851, 2.323, 21.712], [4.197, 1.959, 17.768], [0.641, 7.569, 23.672], [5.852, 9.312, 21.705], [2.013, 4.066, 22.19], [2.014, 0.565, 22.191], [6.694, 4.046, 14.935], [4.991, 10.322, 15.182], [10.353, 0.453, 13.641], [4.21, 0.548, 20.123], [1.344, 2.304, 18.104], [1.55, 10.459, 19.77], [6.787, 2.29, 17.924], [4.058, 6.292, 16.552], [2.539, 0.88, 16.052], [4.837, 7.825, 19.373], [4.174, 4.001, 14.032], [5.869, 8.463, 14.9], [5.31, 6.278, 14.847], [4.279, 0.266, 16.78], [4.549, 4.421, 16.706], [2.31, 3.937, 14.202], [8.299, 9.226, 18.747], [9.837, 5.659, 16.239], [1.425, 0.218, 14.285], [1.458, 7.3, 13.964], [4.91, 7.977, 16.712], [6.647, 4.023, 16.886], [8.529, 4.529, 17.289], [6.019, 8.347, 12.996]]}, "run_times": ["melt and quench of 2 cells with the learned potential PET-MAD, 64 runs (168 atoms): 2,104 to 5,550 s each on 4 vCPUs (AMD EPYC, Intel Xeon).", "r²SCAN relaxation, 128 runs (168 atoms): 101 to 1,248 s each on 16 vCPUs (AMD EPYC, Intel Xeon).", "HSE06 single point, 4 runs (168 atoms): 422 to 907 s each on 16 vCPUs (AMD EPYC, Intel Xeon)."]}